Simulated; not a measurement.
{"film": "amorphous InGaZnO₄ (cooled at 3 K/ps)", "defect": "one added H", "series": "Added H atoms in amorphous InGaZnO₄ (cooled at 3 K/ps), from site to site", "method": "Plane-wave PAW DFT in our DFT code, at the one k-point (¼, ¼, ¼) and at the film's own fixed lattice. r²SCAN found the structures, with the middle of a smooth cutoff at 330 eV in the searches and then at 540 eV. HSE06, DD-PBE0 and HISS are single points at those structures, at 510 eV. DD-PBE0 has 1/ε∞ = 0.275 of exact exchange, by the film's calculated ε∞, and HISS is a double range-separated hybrid. An even number of electrons was relaxed without spin, and then tested for a lower magnetic state in r²SCAN, but in the hybrids only at saddles with a narrow gap. \"HSE06, relaxed\" is no single point, but has each structure converged again in HSE06. At each charge DFT relaxed starting structures about the site, and for a full shell that stayed there a learned potential proposed more. The lowest form at the site was taken, which needn't be the lowest in the cell. Where hops were searched, it then settled, step by step, into any lower minimum that it reaches with its electrons kept, either over less than 0.2 eV or, if that minimum is no hop away, by a way no higher than its lowest hop. Values are for the settled form unless they say otherwise. H was searched throughout one sphere, of radius 3.5 Å about an O, so its forms lie at different places. At +1 it's a hydroxyl. At −1 it was searched as H⁻ on metal, and separately as a hydroxyl beside two electrons that metals trap within 4.2 Å of the H, and a level takes the lower of those in each method unless it says otherwise. That second search mostly began by drawing two metals together as the O between them made way. It had no learned potential, hops or settling, so how fast its form arises is unknown, and charge 0 wasn't started from it. A hop moves an O or H by over 1.5 Å to another site, or changes what an H is bonded to. It keeps any trapped electrons at every minimum and saddle on its way, and in r²SCAN has a barrier back of at least 0.15 eV. Its barrier is r²SCAN's highest saddle over the start, with no zero-point energy or correction for images. Where it has several, those within 0.1 eV of that one were tested too, and some lower ones, as where its prefactor is large. Its rate adds the waiting time over any of them that lengthens the wait by a quarter or more in some method. An untested one may still be the slowest. A rate is along that one way, and counts no time in any minimum but the start. A hop's end may fall further. A single hop may be undone, so these aren't the activation energies of diffusion. Climbing-image nudged elastic bands (NEBs) ran towards the likeliest neighbouring minima. A saddle was sought at each hump, and any that converged was relaxed down both sides, until saddles, or NEBs with no hump, joined the two ends, or a few rounds had run. The lowest hops found are given, with each sort of end in turn. Rates are from harmonic transition-state theory with quantum modes and no thermal expansion, times Skodje and Truhlar's tunnelling factor for a parabolic barrier. A prefactor is one saddle's rate divided by exp(−barrier/kT), so it includes the zero-point energy, which the barrier leaves out. Every method's rate has r²SCAN's prefactor, in which any other mode within 15 cm⁻¹ of zero counts as 15. The modes are the whole cell's, at the lower cutoff. Structures and charges are r²SCAN's. In, Ga and Zn count as bonded to O within 2.65, 2.35 and 2.5 Å, and to H within 2.45, 2.2 and 2.25. A bond to O is broken or made if it passes that by 0.15 Å on both sides. Coordinates are in Å from the O, the vacant site, the H or the middle of two H.", "film's_making": "The film is modelled by 8 cubic, periodic and stoichiometric cells of 168 atoms, with no surface and no hydrogen of their own. A learned potential cooled each from a melt, at 3 K/ps from 1,900 to 700 K, at no pressure. r²SCAN relaxed the cells to zero pressure, though a cube keeps a shear stress of about 1 GPa, and aged them: it put a vacancy (neutral, and +2) or a proton at each O, or a hydride beside each metal atom, relaxed, undid that and relaxed again, and kept any form that was over 0.04 eV lower with no O–O or metal–metal bond. A wider search can still find lower ones. A sputtered or ALD film isn't made so, and its structure may differ.", "known_errors": "At 34 sites r²SCAN's search was repeated with twice the effort and another seed. Of their 50 lowest barriers, 37 stayed within 0.05 eV. The rest moved by a median of 24%, and three several-fold, mostly as the defect began in another form. At the full cutoff and with opposite finite differences, 12 hops' r²SCAN prefactors moved by 0.08 of a decade (root mean square; 20%), but the harmonic approximation itself wasn't tested. Converged again in cells eight times as large, in r²SCAN at the lower cutoff, 61 barriers moved by 0.10 eV (root mean square; 12% of their mean), and most where the defect rearranges the film widely. Nine more had saddles whose filled level lay over r²SCAN's conduction edge or within 0.3 eV of it, and at least four of those ionised. Even with their electrons kept at the defect, the nine fell by 25% on average (17% in HSE06 at those structures), and two by over 75%. At the same structures, 31 r²SCAN barriers differed in VASP by 0.05 eV (root mean square; 6%). Against the RPA at the same structures, 36 barriers of defects with H were on average 12% lower in r²SCAN, and 7 to 8% in HSE06 and DD-PBE0, while HISS's scattered by 12%. For 24 of bare vacancies, the root mean square difference was 5% in HSE06 and DD-PBE0, 10% in r²SCAN and 14% in HISS. ", "lab_check": "We found no measurement of single hops in a film, or of H⁻'s, so only H⁺'s long-range diffusion was tested. For H⁺ in crystalline In₂O₃, HSE06's diffusivity at 450 °C was 6 times the measured one, within our bar of 30 times, but its activation energy was 44% (0.21 eV) too high, which misses our bar of 25%. In amorphous InGaZnO₄, HSE06's diffusivity (a geometric mean of eight cells) was off from four measured ones by a factor of 12 (from the logarithms' root mean square), within the bar of 30, being about 12 times too low at 100 °C and 19 times too high at 400. Its activation energy was 54% (0.44 eV) over the slope through those four, which misses the bar of 25%, and the other methods' were 46 to 68% over. The search was widened after the first comparison, in which HSE06 had a factor of 14 and 61%. The four are from one study, by way of a later paper's figure, of films rich in H whose ratio we took to be 1:1:1, and don't lie on one line: deuterium's slope up to 200 °C is 0.89 eV, and H's from 300 °C is 1.29. In crystalline ZnO, where we set no bar as measured slopes disagree, HSE06's diffusivity at 300 °C was about 85 times two measured ones, which traps may lower. Models of films' anneals and transistors' drift that were built on like calculations have missed their tests against measurements.", "cell": {"atoms": "In24 Ga24 Zn24 O96", "side_Å": 12.85, "film's_density_g/cm³": 5.88}, "site": "cell 3, site 72, an O that was chosen at random, apart from its cell's others", "charges": [{"charge": "+1", "start": {"hydrogen_is": "a hydroxyl", "hydrogen": [{"nearest_O_Å": 0.991, "next_O_Å": 1.74, "between_those_O_Å": 2.7, "nearest_O's_metals": "Zn at 2.02 Å (4 O), Ga at 2.16 Å (5 O), In at 2.32 Å (6 O)", "Bader_charge_e": 0.61}]}, "search": "16 relaxations at neighbouring places, 29 NEBs and 29 saddles", "hops": [{"hop": "the proton moves to another O", "saddles_on_the_way": 2, "at_the_highest": "a rearrangement on the way", "H_moves_Å": [1.3], "film's_change": {"furthest_move": "Zn by 1.08 Å", "move_over_0.5_Å": "1 Zn", "bonds_broken": "1 Zn–O", "bonds_made": "1 In–O and 1 Zn–O"}, "saddle": {"its_unstable_mode_moves_most": "Zn", "hydrogen": [{"nearest_O_Å": 0.986, "next_O_Å": 1.85, "between_those_O_Å": 2.67, "nearest_O's_metals": "Zn at 1.99 Å (3 O), In at 2.25 Å (6 O), In at 2.44 Å (6 O)", "Bader_charge_e": 0.61}], "atoms_within_3.5_Å_of_the_moving_H_xyz": "H 0.00 0.00 0.00; O -0.46 -0.86 0.14; O 1.24 1.06 0.87; Zn 0.47 -1.16 1.87; O -0.35 1.45 -1.70; Zn 2.53 0.32 -0.43; In 0.33 -2.08 -1.59; In -2.67 0.17 0.31; In -0.13 2.74 0.05; O -1.96 2.05 0.66; O 1.98 -0.92 -2.11; Ga -1.44 0.44 -2.75; O -0.80 -1.26 -3.09; O -2.95 0.02 -1.78", "imaginary_wavenumber_cm⁻¹": 102}, "end": {"hydrogen_is": "a hydroxyl", "hydrogen": [{"nearest_O_Å": 0.982, "next_O_Å": 1.96, "between_those_O_Å": 2.84, "nearest_O's_metals": "Zn at 2.13 Å (4 O), In at 2.23 Å (6 O), In at 2.38 Å (6 O)", "Bader_charge_e": 0.59}]}, "end_over_the_start_eV": {"r²SCAN": 0.34, "HSE06": 0.36, "DD-PBE0": 0.37, "HISS": 0.44, "HSE06, relaxed": 0.36}, "barrier_eV": {"r²SCAN": 0.49, "HSE06": 0.52, "DD-PBE0": 0.54, "HISS": 0.62, "HSE06, relaxed": 0.52}, "barrier's_range_across_methods": {"eV": 0.13, "percent_of_their_mean": 24}, "zero-point_change_eV": -0.03, "rates": {"100 °C": {"prefactor_THz": 27.0, "log10_of_the_rate_per_second": {"r²SCAN": 6.8, "HSE06": 6.4, "DD-PBE0": 6.2, "HISS": 5.0, "HSE06, relaxed": 6.4}, "range_in_decades": 1.7, "H's_rate_over_D's": 1.0}, "250 °C": {"prefactor_THz": 26.0, "log10_of_the_rate_per_second": {"r²SCAN": 8.7, "HSE06": 8.4, "DD-PBE0": 8.2, "HISS": 7.4, "HSE06, relaxed": 8.4}, "range_in_decades": 1.2, "H's_rate_over_D's": 1.0}, "400 °C": {"prefactor_THz": 26.0, "log10_of_the_rate_per_second": {"r²SCAN": 9.7, "HSE06": 9.5, "DD-PBE0": 9.4, "HISS": 8.7, "HSE06, relaxed": 9.5}, "range_in_decades": 1.0, "H's_rate_over_D's": 1.0}}}, {"hop": "the proton moves to another O", "saddles_on_the_way": 1, "H_moves_Å": [2.92], "film's_change": {"furthest_move": "O by 0.32 Å"}, "saddle": {"its_unstable_mode_moves_most": "H", "hydrogen": [{"nearest_O_Å": 1.231, "next_O_Å": 1.25, "between_those_O_Å": 2.42, "nearest_O's_metals": "Zn at 1.95 Å (4 O), Ga at 1.97 Å (5 O), In at 2.45 Å (6 O)", "Bader_charge_e": 0.6}], "atoms_within_3.5_Å_of_the_moving_H_xyz": "H 0.00 0.00 0.00; O 1.21 0.11 -0.21; O -1.18 0.39 0.06; In -0.26 1.85 -1.11; O -0.48 -2.27 -0.89; Ga 1.87 1.40 1.13; In -2.30 -1.16 -0.71; Zn 0.24 -2.70 0.79; O 0.65 2.75 0.54; O 0.94 0.73 2.65; Zn 2.36 -0.81 -1.50; O -0.56 0.55 -2.81; Ga -0.49 -0.36 3.04; O -0.53 -2.17 2.50", "imaginary_wavenumber_cm⁻¹": 1117}, "end": {"hydrogen_is": "a hydroxyl", "hydrogen": [{"nearest_O_Å": 0.988, "next_O_Å": 1.79, "between_those_O_Å": 2.77, "nearest_O's_metals": "In at 2.12 Å (5 O), In at 2.14 Å (6 O)", "Bader_charge_e": 0.61}]}, "end_over_the_start_eV": {"r²SCAN": 0.27, "HSE06": 0.26, "DD-PBE0": 0.27, "HISS": 0.29, "HSE06, relaxed": 0.26}, "barrier_eV": {"r²SCAN": 1.07, "HSE06": 1.07, "DD-PBE0": 1.1, "HISS": 1.2, "HSE06, relaxed": 1.08}, "barrier's_range_across_methods": {"eV": 0.13, "percent_of_their_mean": 12}, "zero-point_change_eV": -0.12, "rates": {"100 °C": {"prefactor_THz": 770.0, "log10_of_the_rate_per_second": {"r²SCAN": 0.5, "HSE06": 0.4, "DD-PBE0": 0.1, "HISS": -1.3, "HSE06, relaxed": 0.4}, "range_in_decades": 1.8, "H's_rate_over_D's": 5.4}, "250 °C": {"prefactor_THz": 190.0, "log10_of_the_rate_per_second": {"r²SCAN": 4.0, "HSE06": 3.9, "DD-PBE0": 3.7, "HISS": 2.8, "HSE06, relaxed": 3.9}, "range_in_decades": 1.3, "H's_rate_over_D's": 3.0}, "400 °C": {"prefactor_THz": 100.0, "log10_of_the_rate_per_second": {"r²SCAN": 6.0, "HSE06": 6.0, "DD-PBE0": 5.8, "HISS": 5.0, "HSE06, relaxed": 5.9}, "range_in_decades": 1.0, "H's_rate_over_D's": 2.4}}}, {"hop": "the proton moves to another O", "saddles_on_the_way": 2, "H_moves_Å": [3.48], "film's_change": {"furthest_move": "Zn by 1.00 Å", "move_over_0.5_Å": "1 Zn", "bonds_broken": "1 Zn–O", "bonds_made": "1 Zn–O"}, "saddle": {"its_unstable_mode_moves_most": "H", "hydrogen": [{"nearest_O_Å": 1.23, "next_O_Å": 1.26, "between_those_O_Å": 2.46, "nearest_O's_metals": "Zn at 2.00 Å (4 O), Ga at 2.05 Å (5 O), Zn at 2.08 Å (4 O)", "Bader_charge_e": 0.62}], "atoms_within_3.5_Å_of_the_moving_H_xyz": "H 0.00 0.00 0.00; O -0.98 0.69 0.29; O 0.74 -0.87 -0.54; Zn -1.23 0.62 -1.69; Ga 0.15 -2.54 -0.06; Zn -2.22 -0.84 0.95; O -0.96 -2.29 1.38; Ga -0.80 2.44 1.34; O 0.65 2.87 0.20; In 2.53 -0.80 -1.80; O 1.57 -0.95 2.71; O -0.95 -0.79 -3.05; Zn 2.93 -0.46 1.50; O -3.20 -0.76 -0.75; O 2.65 1.32 -1.67; O -0.07 1.87 -2.85", "imaginary_wavenumber_cm⁻¹": 1130}, "end": {"hydrogen_is": "a hydroxyl", "hydrogen": [{"nearest_O_Å": 0.972, "next_O_Å": 2.53, "between_those_O_Å": 3.33, "nearest_O's_metals": "Ga at 1.93 Å (4 O), Zn at 2.19 Å (4 O), In at 2.34 Å (6 O)", "Bader_charge_e": 0.59}]}, "end_over_the_start_eV": {"r²SCAN": 0.6, "HSE06": 0.66, "DD-PBE0": 0.67, "HISS": 0.71, "HSE06, relaxed": 0.66}, "barrier_eV": {"r²SCAN": 1.17, "HSE06": 1.24, "DD-PBE0": 1.28, "HISS": 1.44, "HSE06, relaxed": 1.24}, "barrier's_range_across_methods": {"eV": 0.26, "percent_of_their_mean": 21}, "zero-point_change_eV": -0.16, "rates": {"100 °C": {"prefactor_THz": 2900.0, "log10_of_the_rate_per_second": {"r²SCAN": -0.4, "HSE06": -1.2, "DD-PBE0": -1.8, "HISS": -3.9, "HSE06, relaxed": -1.3}, "range_in_decades": 3.6, "H's_rate_over_D's": 5.9}, "250 °C": {"prefactor_THz": 580.0, "log10_of_the_rate_per_second": {"r²SCAN": 3.5, "HSE06": 2.9, "DD-PBE0": 2.5, "HISS": 0.9, "HSE06, relaxed": 2.8}, "range_in_decades": 2.5, "H's_rate_over_D's": 3.2}, "400 °C": {"prefactor_THz": 280.0, "log10_of_the_rate_per_second": {"r²SCAN": 5.7, "HSE06": 5.2, "DD-PBE0": 4.9, "HISS": 3.7, "HSE06, relaxed": 5.1}, "range_in_decades": 2.0, "H's_rate_over_D's": 2.5}}}]}, {"charge": "−1", "start": {"hydrogen_is": "H on metal", "hydrogen": [{"nearest_O_Å": 2.493, "its_metals": "Zn at 1.73 Å (3 O), In at 1.80 Å (4 O)", "Bader_charge_e": -0.42}]}, "search": "42 relaxations at neighbouring places, 20 NEBs and 23 saddles", "ionising": "It can give electrons to the conduction band, as it becomes a hydroxyl. In r²SCAN the lowest such way found has its top 1.10 eV over the start. That is only an upper bound, and has no rate, since the band lies well over its true edge at this k-point.", "hops": [{"hop": "H moves among the metals", "saddles_on_the_way": 3, "H_moves_Å": [4.93], "film's_change": {"furthest_move": "O by 1.06 Å", "move_over_0.5_Å": "11 O, 3 In and 2 Zn", "bonds_broken": "5 In–O, 2 Ga–O and 2 Zn–O", "bonds_made": "5 In–O and 5 Zn–O"}, "saddle": {"its_unstable_mode_moves_most": "H", "hydrogen": [{"nearest_O_Å": 2.325, "its_metals": "Ga at 1.91 Å (5 O), In at 2.07 Å (5 O)", "Bader_charge_e": -0.5}], "atoms_within_3.5_Å_of_the_moving_H_xyz": "H 0.00 0.00 0.00; Ga 1.58 -0.81 0.69; In -1.72 -0.55 1.01; O 0.05 -1.77 1.51; Ga 1.35 1.82 -0.88; O 0.23 1.22 -2.21; O 2.47 0.42 -0.45; O 0.32 2.48 0.47; O -1.69 -1.73 -0.91; In -0.76 -0.63 -2.54; O 1.62 0.50 2.24; Zn -0.38 -2.99 -0.06; O 1.42 -2.58 -0.77; O -2.90 1.00 0.28; Ga 1.31 2.36 2.00", "imaginary_wavenumber_cm⁻¹": 81}, "end": {"hydrogen_is": "H on metal", "hydrogen": [{"nearest_O_Å": 2.439, "its_metals": "Ga at 1.70 Å (4 O), In at 2.18 Å (6 O)", "Bader_charge_e": -0.48}]}, "end_over_the_start_eV": {"r²SCAN": 0.42, "HSE06": 0.51, "DD-PBE0": 0.55, "HISS": 0.8}, "barrier_eV": {"r²SCAN": 0.71, "HSE06": 0.8, "DD-PBE0": 0.83, "HISS": 1.06, "HSE06, relaxed": 0.8}, "barrier's_range_across_methods": {"eV": 0.35, "percent_of_their_mean": 42}, "zero-point_change_eV": -0.14, "other_saddles_that_slow_it": [{"over_r²SCAN's_highest_eV": {"r²SCAN": -0.18, "HSE06": -0.19, "DD-PBE0": -0.22, "HISS": -0.39}, "imaginary_wavenumber_cm⁻¹": 62, "zero-point_change_eV": -0.05, "prefactor_THz": {"100 °C": 130.0, "250 °C": 120.0, "400 °C": 110.0}}], "rates": {"100 °C": {"prefactor_THz": 1800.0, "log10_of_the_rate_per_second": {"r²SCAN": 5.6, "HSE06": 4.5, "DD-PBE0": 4.0, "HISS": 0.9, "HSE06, relaxed": 4.5}, "range_in_decades": 4.7, "H's_rate_over_D's": 1.4}, "250 °C": {"prefactor_THz": 950.0, "log10_of_the_rate_per_second": {"r²SCAN": 8.1, "HSE06": 7.3, "DD-PBE0": 7.0, "HISS": 4.7, "HSE06, relaxed": 7.3}, "range_in_decades": 3.3, "H's_rate_over_D's": 1.2}, "400 °C": {"prefactor_THz": 710.0, "log10_of_the_rate_per_second": {"r²SCAN": 9.4, "HSE06": 8.8, "DD-PBE0": 8.6, "HISS": 6.9, "HSE06, relaxed": 8.8}, "range_in_decades": 2.5, "H's_rate_over_D's": 1.1}}, "notes": ["At the end, relaxing in HSE06 led to another structure, with a move of 0.6 Å, so that has no value.", "Its rates, and H's over D's (in r²SCAN), count the other saddle given too, while the barrier and the prefactor beside them are those of r²SCAN's highest alone. A height over it is from single points at both saddles, as the search left them, with spin tested only at a narrow gap. Relaxed HSE06 takes HSE06's."]}, {"hop": "from H on metal to a hydroxyl", "saddles_on_the_way": 3, "H_moves_Å": [2.38], "film's_change": {"furthest_move": "O by 1.41 Å", "move_over_0.5_Å": "13 O, 5 In, 5 Zn and 2 Ga", "bonds_broken": "4 In–O, 3 Ga–O and 3 Zn–O", "bonds_made": "7 In–O, 1 Ga–O and 4 Zn–O"}, "saddle": {"its_unstable_mode_moves_most": "H", "hydrogen": [{"nearest_O_Å": 1.339, "next_O_Å": 2.82, "between_those_O_Å": 2.9, "nearest_O's_metals": "Ga at 1.88 Å (4 O), Ga at 1.91 Å (4 O), Zn at 2.10 Å (4 O)", "its_metals": "In at 2.00 Å (5 O)", "Bader_charge_e": 0.11}], "atoms_within_3.5_Å_of_the_moving_H_xyz": "H 0.00 0.00 0.00; O 0.90 0.98 -0.18; In -1.29 -1.51 0.22; Zn -0.46 2.52 -0.64; Ga 2.06 1.00 1.34; Ga 2.05 0.53 -1.60; O -1.40 2.19 1.11; O 0.88 0.02 -2.89; O 2.51 -0.82 1.47; O 0.85 -2.84 0.63; O -1.05 -1.37 2.60; O -3.07 -0.36 -0.50; In -0.79 0.84 2.96; O 1.01 1.78 2.60; Ga 2.52 -2.20 0.07; Zn -3.05 1.30 0.47; O -1.69 2.04 -2.08; O -0.83 -2.80 -1.74; O 3.01 -1.00 -1.26", "imaginary_wavenumber_cm⁻¹": 1209}, "end": {"hydrogen_is": "a hydroxyl", "hydrogen": [{"nearest_O_Å": 0.999, "next_O_Å": 2.76, "between_those_O_Å": 2.92, "nearest_O's_metals": "Ga at 1.92 Å (4 O), Ga at 1.99 Å (4 O), Zn at 2.28 Å (4 O)", "Bader_charge_e": 0.52}], "trapped_electrons": {"of_the_highest_filled_level": "In with 4 O has 23% (and gains 0.82 e)"}}, "end_over_the_start_eV": {"r²SCAN": 0.64, "HSE06": 0.64, "DD-PBE0": 0.68, "HISS": 0.86, "HSE06, relaxed": 0.61}, "barrier_eV": {"r²SCAN": 0.97, "HSE06": 1.05, "DD-PBE0": 1.09, "HISS": 1.27, "HSE06, relaxed": 1.04}, "barrier's_range_across_methods": {"eV": 0.29, "percent_of_their_mean": 27}, "zero-point_change_eV": -0.12, "rates": {"100 °C": {"prefactor_THz": 8000.0, "log10_of_the_rate_per_second": {"HSE06": 1.7, "DD-PBE0": 1.2, "HISS": -1.2, "HSE06, relaxed": 1.8}, "range_in_decades": 3.0, "H's_rate_over_D's": 3.9}, "250 °C": {"prefactor_THz": 2700.0, "log10_of_the_rate_per_second": {"HSE06": 5.3, "DD-PBE0": 4.9, "HISS": 3.2, "HSE06, relaxed": 5.4}, "range_in_decades": 2.1, "H's_rate_over_D's": 2.4}, "400 °C": {"prefactor_THz": 1700.0, "log10_of_the_rate_per_second": {"HSE06": 7.3, "DD-PBE0": 7.0, "HISS": 5.8, "HSE06, relaxed": 7.4}, "range_in_decades": 1.7, "H's_rate_over_D's": 1.9}}, "notes": ["At the saddle, in r²SCAN, the highest filled level lies over the conduction edge or within 0.3 eV of it, so in a larger cell the band may take its electrons.", "At the end, in r²SCAN, the highest filled level lies over the conduction edge or within 0.3 eV of it, so in a larger cell the band may take its electrons.", "Its prefactor is unusually large, as the modes are much softer at the saddle. The harmonic rate may be too high, or another of its saddles may limit it."]}]}], "note_on_the_runs": "A run of rough relaxations has up to four, with the time of all and the steps of the longest.", "run_times": ["rough r²SCAN relaxations of a search, in our DFT code, 16 runs (169 atoms): 127 to 638 s each on 8 vCPUs (AMD EPYC).", "rough r²SCAN bands, with their saddles and descents, in our DFT code, 49 runs (169 atoms): 161 to 1,965 s each on 8 vCPUs (AMD EPYC).", "r²SCAN saddle search and single point, in our DFT code, 6 runs (169 atoms): 260 to 303 s each on 8 vCPUs (AMD EPYC).", "single points in HSE06, DD-PBE0, HISS, with the search for lower states, in our DFT code, 10 runs (169 atoms): 38 to 66 s each on one H200.", "HSE06 saddle search and single point, in our DFT code, 5 runs (169 atoms): 26 to 32 s each on one H200.", "r²SCAN relaxation and single point, in our DFT code, 5 runs (169 atoms): 180 to 245 s each on 8 vCPUs (AMD EPYC).", "HSE06 relaxation and single point, in our DFT code, 5 runs (169 atoms): 21 to 31 s each on one H200.", "the whole cell's rough r²SCAN force constants, by finite differences, in our DFT code, 7 runs (169 atoms): 165 to 193 s each on one H200.", "the whole cell's rough r²SCAN force constants, by finite differences, in our DFT code, 2 runs (169 atoms): 202 to 231 s each on one H100.", "single points in r²SCAN, HSE06, DD-PBE0, HISS, with the search for lower states, in our DFT code, 3 runs (169 atoms): 40 to 61 s each on one H100."]}